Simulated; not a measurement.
{"formula": "MoB3", "space_group": "R-3m", "property": "plasma frequency and Fermi velocity", "method": {"name": "r²SCAN", "program": "The DFT code and BoltzTraP2 26.3.1", "known_error": "In our tests on 28 metals, its plasma frequencies missed the measured ones by 13% in the median and were mostly too high, most of all in the magnets Fe and FeSn, at 1.7 and 2.6 times the measured."}, "notes": ["BoltzTraP2 interpolated the bands from 2054 irreducible k-points. The sums over the Fermi surface are at 300 K, without spin–orbit coupling. The plasma frequency is Drude's, unscreened. All electrons are taken to have one mean free path λ, which isn't calculated. Correlations that make electrons heavier are left out."], "values": {"plasma_frequency_eV": 2.97, "rms_fermi_velocity_1e5_m_per_s": 5.3, "resistivity_times_mean_free_path_1e-16_ohm_m2": 31.4, "lowest_plasma_frequency_eV": 2.95, "highest_plasma_frequency_eV": 3.01, "resistivity_times_mean_free_path_along_best_axis_1e-16_ohm_m2": 30.5, "resistivity_times_mean_free_path_along_worst_axis_1e-16_ohm_m2": 33.3}, "structure": {"cell": {"a": 5.205, "c": 9.353}, "sites": [["Mo", "6c", 0, 0, 0.1647], ["B", "18f", 0.3349, 0, 0]], "relaxed_in": "r²SCAN", "starting_structure": "a calculated one from the Materials Project"}, "ground_state": {"method": "r²SCAN", "program": "dft", "energy_above_hull_meV_per_atom": 2, "magnetic_order": "none"}, "notes_on_the_results": {"notes": ["The plasma frequency is 2.95 eV in the ab plane and 3.01 along c, with a root mean square of 2.97.", "The resistivity times λ is 30.5 × 10⁻¹⁶ Ω m² in the ab plane and 33.3 along c, with a harmonic mean of 31.4."]}, "run_times": {"this_property": ["r²SCAN single point with band energies (8 atoms, 9×9×9 k-mesh, bands at 119 k-points): 7 s on 4 vCPUs (AMD EPYC).", "r²SCAN single point with band energies, 6 runs (8 atoms, 9×9×9 k-mesh): from 6 s (bands at 319 k-points) to 10 s (bands at 2,054 k-points) on 16 vCPUs (AMD EPYC), summing to 44 s.", "BoltzTraP2, band interpolation and Boltzmann transport, 4 runs (8 atoms, 3 bands): from 4 s (119 irreducible k-points) to 23 s (2,054 irreducible k-points) on 4 vCPUs (AMD EPYC), summing to 38 s.", "Together these used 15 vCPU-minutes."]}}